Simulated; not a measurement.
{"formula": "HgZn3Se4", "space_group": "Pmn2_1", "property": "self-trapping of a carrier as a small polaron", "of": {"carrier": "hole"}, "method": {"name": "r²SCAN+rVV10 supercell at one k-point, searched from several distortions in PBEsol, with the carrier's self-interaction avoided by taking its energy from an orbital of the distorted, neutral cell and its forces from a run with a twentieth of it", "program": "VASP 6.6.1, with our DFT code for the permittivities", "known_error": "In 34 cases in oxides and halides, of which only three were free holes, it agreed with measurement on whether a carrier traps itself."}, "notes": ["Only a few of the crystal's bonds and sites were distorted, so a trap elsewhere isn't ruled out.", "The values leave out spin–orbit coupling.", "The remaining notes are on the crystal's structure and ground state.", "Without spin–orbit coupling, a narrow gap in r²SCAN+rVV10 of a compound of Sb, Te, Hg or Tl can be too wide as well as too narrow."], "caution": "Some of these results are doubtful; see the notes after them.", "values": {"trapping_energy_eV": 0.0}, "structure": {"cell": {"a": 8.127, "b": 7.031, "c": 6.69}, "sites": [["Hg", "2a", 0, 0.1651, 0], ["Zn", "2a", 0, 0.8261, 0.4948], ["Zn", "4b", 0.2495, 0.3357, 0.4927], ["Se", "2a", 0, 0.161, 0.3953], ["Se", "2a", 0, 0.8109, 0.86], ["Se", "4b", 0.2364, 0.6579, 0.3583]], "relaxed_in": "r²SCAN+rVV10", "starting_structure": "a calculated one from the Alexandria database"}, "ground_state": {"method": "r²SCAN+rVV10", "program": "our DFT code", "energy_above_hull_meV_per_atom": 15, "magnetic_order": "none"}, "notes_on_the_results": {"notes": ["The supercell has 48 atoms, and its images lie 9.7 Å apart. In that cell, at one mean-value k-point, away from Γ, VASP relaxed five starting distortions with PBEsol, in which none bound the hole, and then the likeliest of them with r²SCAN+rVV10. In r²SCAN+rVV10, at that k-point, the undistorted cell's highest filled orbital is 76% on Se, 17% on Zn and 7% on Hg, counting only what lies within spheres about the atoms.", "No self-trapped hole was found. From the likeliest starting structure it spread too far to count as localised in both functionals, even when the forces that it exerts on the atoms were artificially increased. So the trapping energy is given as 0. A large polaron, wider than the cell, isn't ruled out.", "A starting distortion around a single atom was calculated for Se, and for no other element. The valence-band top is mixed with Zn's 3d levels, which r²SCAN+rVV10 puts too high. That favours a free hole, so a hole that would trap itself may have been missed."]}, "run_times": {"this_property": ["Our DFT code, r²SCAN single point, 2 runs (16 atoms): 26 s (36 k-points) and 62 s (96 k-points) on 4 vCPUs (Intel Xeon).", "Our DFT code, r²SCAN single point with band energies (16 atoms, 36 k-points, bands at 72 k-points): 19 s on 16 vCPUs (AMD EPYC).", "Our DFT code, r²SCAN single point with band energies (16 atoms, 36 k-points, bands at 5 k-points): 12 s on 4 vCPUs (AMD EPYC 9R45).", "Our DFT code, r²SCAN DFPT Γ-point phonons, permittivity and Born charges with their ground state (16 atoms, 72 k-points, 150-point k-mesh for the density and further k-points of its own for the field's response): 16 min on 4 vCPUs (Intel Xeon 6975P-C).", "pydefect, finite-size charge corrections: 2 s on 4 vCPUs (AMD EPYC)."]}}